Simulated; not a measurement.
{"series": "CHCHCHCC* + O* → CCHCHCC* + OH*, on the clean faces of conductors", "what_changes": "the face", "about": "These values are gathered from the members' own records, and the series may have further members that aren't given here. A pair of members is compared in the methods that have both. The methods disagree on it if two put it in opposite orders, each by more than any stated margin, and it's otherwise too close to tell if one is within that margin. Signs are counted likewise. A percentage is null where the mean size is within the margin. Agreement between methods doesn't show that they're right.", "quantities": [{"quantity": "the reaction's energy, in eV", "methods_and_checks": ["Plane-wave PAW DFT. rev-vdW-DF2 made the structures and vibrations, from starts that learned potentials proposed, and r²SCAN+rVV10, optB88-vdW and RPBE are single points on those structures. optB88-vdW is close kin to rev-vdW-DF2, so their agreement shows little, and RPBE has no dispersion, so it binds large fragments too weakly. A star marks what is adsorbed. Each fragment is alone in its cell on a clean face, where a film that grows is crowded and rough. Energies are electronic, with no zero-point energy unless they say so. Against 9 binding energies of H, O and small molecules on Ru, Rh and Ir, derived from measurements, the mean absolute error was 0.33 eV (29% of the mean size) in rev-vdW-DF2, 0.49 (43%) in r²SCAN+rVV10, 0.33 (29%) in optB88-vdW and 0.29 (25%) in RPBE. In rev-vdW-DF2, all of them were too strong. RPBE's error is mostly that of NH₃ and two alkanes, which it binds too weakly or not at all. In rev-vdW-DF2, 7 differences between them of over 0.2 eV (0.61 on average) were 25% off, and 100% had the right sign. So rev-vdW-DF2 missed our pass mark (0.2 eV and 25%, with differences under 50% off and 85% right in sign). Trends between faces are barely tested. No measured case had a halogen, a precursor or a large ligand, or was on Mo or a compound."], "members": [{"member": "Ir(100)", "rev-vdW-DF2": 0.19, "r²SCAN+rVV10": 0.11, "optB88-vdW": 0.22, "RPBE": 0.2}, {"member": "Mo(111)", "rev-vdW-DF2": 0.59, "r²SCAN+rVV10": 0.61, "optB88-vdW": 0.63, "RPBE": 0.44}, {"member": "Ru(10-11)", "rev-vdW-DF2": 0.31, "r²SCAN+rVV10": 0.31, "optB88-vdW": 0.33, "RPBE": 0.24}], "agreement": {"margin": 0.05, "all methods but RPBE": {"on_each_member's_sign": {"agree": 3, "disagree": 0}, "on_each_pair's_order": {"agree": 3, "disagree": 0}}, "all methods": {"on_each_member's_sign": {"agree": 3, "disagree": 0}, "on_each_pair's_order": {"agree": 2, "disagree": 0, "too_close_to_tell": 1}}, "r²SCAN+rVV10 against rev-vdW-DF2": {"on_each_member's_sign": {"agree": 3, "disagree": 0}, "on_each_pair's_order": {"agree": 3, "disagree": 0}, "mean_difference": -0.02, "mean_absolute_difference_as_percent_of_the_mean_size": 9.2, "mean_absolute_difference_in_changes_between_members_as_percent_of_their_mean_size": 25.0}, "optB88-vdW against rev-vdW-DF2": {"on_each_member's_sign": {"agree": 3, "disagree": 0}, "on_each_pair's_order": {"agree": 3, "disagree": 0}, "mean_difference": 0.03, "mean_absolute_difference_as_percent_of_the_mean_size": 8.3, "mean_absolute_difference_in_changes_between_members_as_percent_of_their_mean_size": 5.0}, "RPBE against rev-vdW-DF2": {"on_each_member's_sign": {"agree": 3, "disagree": 0}, "on_each_pair's_order": {"agree": 2, "disagree": 0, "too_close_to_tell": 1}, "mean_difference": -0.07, "mean_absolute_difference_as_percent_of_the_mean_size": 21.1, "mean_absolute_difference_in_changes_between_members_as_percent_of_their_mean_size": 40.0}}}, {"quantity": "the barrier, as the rise from the reactants to the highest of them, the top and the products, in eV", "methods_and_checks": ["Plane-wave PAW DFT. rev-vdW-DF2 made the structures and vibrations, from starts that learned potentials proposed, and r²SCAN+rVV10, optB88-vdW and RPBE are single points on those structures. optB88-vdW is close kin to rev-vdW-DF2, so their agreement shows little, and RPBE has no dispersion, so it binds large fragments too weakly. A star marks what is adsorbed. Each fragment is alone in its cell on a clean face, where a film that grows is crowded and rough. Energies are electronic, with no zero-point energy unless they say so. Against 15 barriers of small molecules on Ru, Rh, Ir and NiAl, derived from measurements (three are those of functionals that match molecular beams, one of them RPBE), the mean absolute error was 0.41 eV (46% of the mean size) in rev-vdW-DF2, 0.50 (55%) in r²SCAN+rVV10, 0.35 (39%) in optB88-vdW and 0.16 (18%) in RPBE. On average rev-vdW-DF2 put the 7 from the gas 0.56 eV (77%) too low, the 5 splittings on the surface 0.29 eV (31%) too low and the 3 recombinations 0.28 eV (22%) too high. In rev-vdW-DF2, 29 differences between them of over 0.2 eV (0.87 on average) were 58% off, and 86% had the right sign. So rev-vdW-DF2 missed our pass mark (0.2 eV and 25%, with differences under 50% off and 85% right in sign). RPBE met it. Trends between faces are barely tested. No measured case had a halogen, a precursor or a large ligand, or was on Mo or a silicide."], "members": [{"member": "Ir(100)", "note": "The minimum just before the top, with the reactants side by side, lies 0.10 eV below them apart, so the barrier from there is that much higher.", "rev-vdW-DF2": 0.51, "r²SCAN+rVV10": 0.53, "optB88-vdW": 0.58, "RPBE": 0.6}, {"member": "Mo(111)", "rev-vdW-DF2": 0.88, "r²SCAN+rVV10": 0.92, "optB88-vdW": 0.93, "RPBE": 0.77}, {"member": "Ru(10-11)", "rev-vdW-DF2": 1.19, "r²SCAN+rVV10": 1.25, "optB88-vdW": 1.22, "RPBE": 1.26}], "agreement": {"margin": 0.05, "all methods but RPBE": {"on_each_member's_sign": {"agree": 3, "disagree": 0}, "on_each_pair's_order": {"agree": 3, "disagree": 0}}, "all methods": {"on_each_member's_sign": {"agree": 3, "disagree": 0}, "on_each_pair's_order": {"agree": 3, "disagree": 0}}, "r²SCAN+rVV10 against rev-vdW-DF2": {"on_each_member's_sign": {"agree": 3, "disagree": 0}, "on_each_pair's_order": {"agree": 3, "disagree": 0}, "mean_difference": 0.04, "mean_absolute_difference_as_percent_of_the_mean_size": 4.7, "mean_absolute_difference_in_changes_between_members_as_percent_of_their_mean_size": 5.9}, "optB88-vdW against rev-vdW-DF2": {"on_each_member's_sign": {"agree": 3, "disagree": 0}, "on_each_pair's_order": {"agree": 3, "disagree": 0}, "mean_difference": 0.05, "mean_absolute_difference_as_percent_of_the_mean_size": 5.8, "mean_absolute_difference_in_changes_between_members_as_percent_of_their_mean_size": 5.9}, "RPBE against rev-vdW-DF2": {"on_each_member's_sign": {"agree": 3, "disagree": 0}, "on_each_pair's_order": {"agree": 3, "disagree": 0}, "mean_difference": 0.0167, "mean_absolute_difference_as_percent_of_the_mean_size": 10.5, "mean_absolute_difference_in_changes_between_members_as_percent_of_their_mean_size": 29.4}}}]}